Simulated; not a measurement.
{"formula": "RbScO2", "space_group": "R-3m", "property": "effective masses", "method": {"name": "r²SCAN without spin–orbit coupling or phonons, as the bare bands' conductivity masses, averaged over each edge's carriers at 300 K", "program": "The DFT code and BoltzTraP2 26.3.1", "known_error": "In our tests against HSE06 with spin–orbit coupling, r²SCAN's mean masses were 8% off for the electrons of 12 semiconductors and 13% off for the holes of nine, which were mostly too light."}, "notes": ["A carrier's mass is the harmonic mean over directions.", "The distance to the next band is the least at one k-point, among the states within 0.1 eV of the edge.", "Coordinates of k are in the reciprocal axes of the conventional cell.", "The remaining notes are on the crystal's structure and ground state.", "The gap in r²SCAN is typically 20 to 30% too narrow, by our tests."], "values": {"electron_mass_mₑ": 0.64, "electron_masses_by_direction_mₑ": {"in the ab plane": 0.59, "along c": 0.77}, "electron_density_of_states_mass_mₑ": 1.5, "effective_density_of_conduction_states_at_300_K_per_cm3": 4.5e+19, "conduction_bottom_at": "zone-boundary point k = (0, 0.5, 1)", "distance_to_the_next_conduction_band_eV": 2.05, "hole_mass_mₑ": 2.0, "hole_masses_by_direction_mₑ": {"in the ab plane": 1.8, "along c": 2.6}, "hole_density_of_states_mass_mₑ": 7.9, "effective_density_of_valence_states_at_300_K_per_cm3": 5.6e+20, "valence_top_at": "Γ", "distance_to_the_next_valence_band_eV": 0.0}, "structure": {"cell": {"a": 3.25, "c": 19.21}, "sites": [["Rb", "3a", 0, 0, 0], ["Sc", "3b", 0, 0, 0.5], ["O", "6c", 0, 0, 0.2226]], "relaxed_in": "r²SCAN", "starting_structure": "a calculated one from the Materials Project"}, "ground_state": {"method": "r²SCAN", "program": "dft", "energy_above_hull_meV_per_atom": 0, "magnetic_order": "none"}, "notes_on_the_results": {"notes": ["Two bands meet at the valence top."]}, "run_times": {"this_property": ["r²SCAN single point with band energies, 5 runs (4 atoms, 196 k-points): from 5 s (bands at 132 k-points) to 8 s (bands at 320 k-points) on 4 vCPUs (AMD EPYC), summing to 33 s.", "BoltzTraP2, band interpolation and Boltzmann transport (4 atoms, 4 bands, 632 irreducible k-points): 14 s on 4 vCPUs (AMD EPYC).", "Together these used 3.1 vCPU-minutes."]}}